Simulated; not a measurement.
{"title": "H* + H* → H₂(g), at the two atoms of one dimer (Si–H and Ge–H) on Si(001)-2×1", "sort": "recombinative desorption", "process": "epitaxy on Si from the vapour, or its doping, pretreatment or contamination", "equation": "H* + H* → H₂(g)", "surface": "Si(001)-2×1: rows of dimers, eight to a cell. It is clean but for the reacting site. The site is the two atoms of one dimer (Si and Ge), which each bear H. In the equation, * marks a group on the surface.", "series": [{"series": "recombinative desorption, as the site's atoms change (reaction: H* + H* → H₂(g); crystal: Si; face: (001)-2×1; cover of the other sites: none; site: the two atoms of one dimer)", "what_changes": "the site's atoms", "here": "at the two atoms of one dimer (Si–H and Ge–H)"}, {"series": "recombinative desorption, as the reaction changes (crystal: Si; face: (001)-2×1; cover of the other sites: none; site: the two atoms of one dimer; site's atoms: Si and Ge)", "what_changes": "the reaction", "here": "H* + H* → H₂(g), at the two atoms of one dimer (Si–H and Ge–H)"}, {"series": "recombinative desorption, as the crystal changes (reaction: H* + H* → H₂(g); face: (001)-2×1; cover of the other sites: none; strain: that of growth on Si; at the two atoms of one dimer (Si–H and Ge–H))", "what_changes": "the crystal", "here": "Si"}, {"series": "recombinative desorption, as the face changes (reaction: H* + H* → H₂(g); crystal: Si; cover of the other sites: none; site's atoms: Si and Ge)", "what_changes": "the face", "here": "(001)-2×1, at the two atoms of one dimer (Si–H and Ge–H)"}, {"series": "recombinative desorption, as the cover of the other sites changes (reaction: H* + H* → H₂(g); crystal: Si; face: (001)-2×1; at the two atoms of one dimer (Si–H and Ge–H))", "what_changes": "the cover of the other sites", "here": "none"}, {"series": "recombinative desorption, as the site changes (reaction: H* + H* → H₂(g); crystal: Si; face: (001)-2×1; cover of the other sites: none; site's atoms: Si and Ge)", "what_changes": "the site", "here": "at the two atoms of one dimer (Si–H and Ge–H)"}], "method": {"slab": "The slab has 7 atomic layers, and was built at the bulk's r²SCAN+rVV10 lattice constants. Its lowest two layers are held, as is the underside's ending of H. The top's reconstruction and cover were chosen, and weren't tested against others. For this record DFT relaxed all but the 64 held atoms of the slab's 146 (GeSi₁₁₁H₃₄), in a periodic cell of 15.37 by 15.37 Å at 90° (2.36 nm²) that is 25 Å high.", "dft": "Plane-wave PAW DFT in our DFT code, with a cutoff of 510 eV (around which the plane waves fade out), the single k-point (0.25, 0.25), Gaussian smearing of 0.02 eV and a dipole correction. Each gas is one molecule in a box, at the same cutoff. Structures were converged on r²SCAN+rVV10's own forces, to 0.03 eV/Å unless a doubt says otherwise, by our optimiser, in which a learned potential only chooses the next point. Each energy is then a single point with a search for lower electronic states, magnetic ones included. The values in HSE06-D3(BJ), rev-vdW-DF2 and RPBE are such single points on r²SCAN+rVV10's structures, and not those methods' own minima or saddles. RPBE has no dispersion term, so can put a state that dispersion binds, as it does a large adsorbed molecule, far too high.", "search": "Paths were searched with the potential PET-MAD (PET-MAD-S 1.6, learned from r²SCAN without spin), with D3(BJ) added. From 3 choices of reacting atoms it relaxed 191 poses with the bonds half made, tried to climb from 8 of them to saddles, and drove the bonds from 20 other starts, and found 28 paths, repeats included. A first search's saddle tilted like both neighbouring dimers, and lay higher, so this path is from a second, with the bare dimers tilted the other way. 2 of the lowest paths were then tried in DFT. The record gives one that runs downhill from the gas if there is one, and otherwise the lowest, preferring those without side reactions. Each saddle has a negative curvature in DFT, and was followed down on both sides. A lower path, or another reaction altogether, may exist.", "zero_point_terms": "They are harmonic, from the vibrations of 8 atoms at and around the reacting bonds, with all the others held. Each is for r²SCAN+rVV10's own states, and needn't suit a method whose value is between others.", "warnings": "The optimiser's points go through the program's interface for dynamics, which can warn of a trajectory's energy whenever the search jumps to an unrelated structure. A real change of electronic state at a given structure shows against its single point, and is then listed as a doubt."}, "known_errors": ["This sort of step missed our check against measurements. Against 6 measured barriers to the desorption of H₂ from Si, Ge and diamond, and of HCl and HBr from Ge, with zero-point terms added and the lowest of our mechanisms for each, r²SCAN+rVV10 was off by 0.33 eV on average (15% of their mean size), and too high in 4. On the same structures the error was 0.34 eV (15%) in HSE06-D3(BJ), 0.43 eV (19%) in rev-vdW-DF2, 0.49 eV (21%) in RPBE. Of 8 differences over 0.3 eV between those cases, r²SCAN+rVV10 had the right sign in 8, and was off by 0.63 eV (39%) on average. Most of the references rest on desorption peaks with an assumed prefactor, and are uncertain by about 15%. The largest misses, on diamond, are each for one mechanism. ", "In 94 random steps of this kind, a second search with two to four times the tries found a path more than 0.1 eV lower, or one with no barrier, in 6, where barriers averaged 1.0 eV. Six slower ones hadn't ended, and neither search can find a mechanism that wasn't among its routes.", "On our structures, mostly of non-metals, VASP's single points repeated 133 of r²SCAN+rVV10's barriers to 0.008 eV on average (1% of their mean size), and 159 reaction energies to 0.012 eV (1%). A finer k-mesh moved such values by under 0.01 eV on average (under 1%), and by 0.17 eV at most.", "Energies are electronic ones, extrapolated to no smearing, with no zero-point, thermal or entropy terms and no spin–orbit coupling. They hold for this slab and coverage, and the slab's size wasn't varied for this case."], "doubts": ["Some of these results are doubtful; see the notes after them."], "reacting_bonds": {"site_and_mechanism": "the two groups join and leave", "bonds_to_form": ["H145–H146"], "bonds_to_break": ["Si11–H145", "Ge12–H146"], "pairs_that_the_search_drew_together": ["Ge12–H145"]}, "outcome": "One saddle was found on the path.", "values": [{"quantity": "barrier", "definition": "The energy of the saddle less that of the surface before the step. The path itself starts 0.83 eV above the latter, and no barrier between those two was calculated.", "eV": {"r²SCAN+rVV10": 2.04, "HSE06-D3(BJ)": 2.03, "rev-vdW-DF2": 1.83, "RPBE": 1.83}, "agreement": "The slab's 3 methods with dispersion span 0.21 eV, or 10% of r²SCAN+rVV10's value.", "zero_point_term_to_add_eV": {"r²SCAN+rVV10": -0.1}}, {"quantity": "reverse barrier", "definition": "The energy of the saddle less that of the path's end.", "eV": {"r²SCAN+rVV10": 0.45, "HSE06-D3(BJ)": 0.52, "rev-vdW-DF2": 0.57, "RPBE": 0.64}, "agreement": "The slab's 3 methods with dispersion span 0.12 eV, or 27% of r²SCAN+rVV10's value.", "zero_point_term_to_add_eV": {"r²SCAN+rVV10": 0.01}}, {"quantity": "reaction energy", "definition": "The energy of the products apart less that of the surface before the step. It's negative where the step releases energy. The surface after is the lowest of 3 relaxed forms.", "eV": {"r²SCAN+rVV10": 1.66, "HSE06-D3(BJ)": 1.62, "rev-vdW-DF2": 1.33, "RPBE": 1.17}, "agreement": "The slab's 3 methods with dispersion agree on the sign, and span 0.33 eV, or 20% of r²SCAN+rVV10's value. RPBE, without dispersion, has the same sign as r²SCAN+rVV10.", "zero_point_term_to_add_eV": {"r²SCAN+rVV10": -0.16}}, {"quantity": "reaction energy before anything leaves", "definition": "The energy of the path's end less that of the surface before the step.", "eV": {"r²SCAN+rVV10": 1.59, "HSE06-D3(BJ)": 1.51, "rev-vdW-DF2": 1.25, "RPBE": 1.19}, "agreement": "The slab's 3 methods with dispersion agree on the sign, and span 0.34 eV, or 21% of r²SCAN+rVV10's value. RPBE, without dispersion, has the same sign as r²SCAN+rVV10.", "zero_point_term_to_add_eV": {"r²SCAN+rVV10": -0.11}}, {"quantity": "desorption energy of what leaves", "definition": "The energy of the products apart less that of the path's end. It includes the surface's relaxation afterwards, and no barrier to it was searched for.", "eV": {"r²SCAN+rVV10": 0.07, "HSE06-D3(BJ)": 0.11, "rev-vdW-DF2": 0.07, "RPBE": -0.02}, "agreement": "The slab's 3 methods with dispersion agree on the sign, and span 0.04 eV.", "zero_point_term_to_add_eV": {"r²SCAN+rVV10": -0.05}}], "rate_constants": {"about": "log₁₀ of rates in s⁻¹ over one saddle at one site, by harmonic transition-state theory. Each takes its method's energies, and r²SCAN+rVV10's quantum vibrations of the atoms that the zero-point terms cover, with those under 50 cm⁻¹ raised to that. The spread is that of the methods with dispersion. It isn't the whole error, since tunnelling, other paths, anharmonic motion and the other atoms' entropy are left out. None is given where a barrier is too low for the theory, or from a molecule that the method binds by under 3kT. They haven't been checked against measurements, and aren't rates of growth or etching.", "tables": [{"of": "From the surface before the step over the saddle.", "rates": [{"celsius": 400, "log10_per_second": {"r²SCAN+rVV10": -1.2, "HSE06-D3(BJ)": -1.2, "rev-vdW-DF2": 0.4, "RPBE": 0.3}, "spread_in_decades": 1.6}, {"celsius": 600, "log10_per_second": {"r²SCAN+rVV10": 2.2, "HSE06-D3(BJ)": 2.2, "rev-vdW-DF2": 3.4, "RPBE": 3.3}, "spread_in_decades": 1.2}, {"celsius": 800, "log10_per_second": {"r²SCAN+rVV10": 4.3, "HSE06-D3(BJ)": 4.3, "rev-vdW-DF2": 5.3, "RPBE": 5.3}, "spread_in_decades": 1.0}, {"celsius": 1000, "log10_per_second": {"r²SCAN+rVV10": 5.8, "HSE06-D3(BJ)": 5.8, "rev-vdW-DF2": 6.6, "RPBE": 6.6}, "spread_in_decades": 0.8}]}]}, "notes": ["HSE06-D3(BJ)'s values are less sure, since the program warned of the surface before the step, the saddle, the path's end and the surface after the step (dispersion reference change)."], "states": {"about": "All of these are r²SCAN+rVV10's, unless a key names another method. An atom's number is its place in the cell, and a bonded neighbour is any atom within about 1.3 times the sum of the covalent radii, which at a saddle can be a mere contact. Energies count from the surface before the step, with any arriving gas far away. An imaginary wavenumber is from DFT's curvature along a direction that the optimiser's model gave, so its size is a lower limit. Stiff vibrations are the harmonic ones above 1300 cm⁻¹, of the atoms around the reacting bonds alone. Bader's charges are left out where their basins were doubtful, and on a slab with covalent bonds between like atoms, where their signs can mislead. Löwdin's are on another scale, and are too positive by the electrons that their orbitals miss, as their mean shows. A slab's gap and edges are those of the whole thin slab at its k-points, surface states and underside included, so they aren't the material's own. Those points omit Γ, so they can overstate even the slab's gap, and serve only to compare states. Where a molecule has no bound empty level, its LUMO is a state of its box. The dipole is the whole cell's, and is positive where its positive end is on top.", "in_order": [{"state": "the surface before the step", "is": "a minimum", "energy_eV": 0.0, "lengths_Å": {"H145–H146": 3.55, "Si11–H145": 1.49, "Ge12–H146": 1.53, "Ge12–H145": 3.24}, "stiff_vibrations_per_cm": [2076, 2166], "bonded_neighbours_Å": {"Si11": "H145 1.49, Si23 2.36, Si27 2.36, Ge12 2.44", "Ge12": "H146 1.53, Si28 2.40, Si24 2.40, Si11 2.44", "H145": "Si11 1.49", "H146": "Ge12 1.53"}, "loewdin_charges_e": {"Si11": 0.18, "Ge12": 0.06, "H145": -0.04, "H146": 0.0, "mean of all atoms": 0.04}, "gap_eV": {"r²SCAN+rVV10": 0.64, "HSE06-D3(BJ)": 1.02}, "band_edges_from_the_vacuum_eV": {"r²SCAN+rVV10": {"highest_filled": -5.31, "lowest_empty": -4.67}, "HSE06-D3(BJ)": {"highest_filled": -5.48, "lowest_empty": -4.46}}, "dipole_e_Å": -0.25}, {"state": "the path's start", "is": "a minimum", "energy_eV": 0.83, "lengths_Å": {"H145–H146": 2.33, "Si11–H145": 1.49, "Ge12–H146": 1.8, "Ge12–H145": 4.08}, "other_bonds_since_the_reactants": "Si11–H146 formed, and Si11–Ge12 parted"}, {"state": "the saddle", "is": "a saddle", "energy_eV": 2.04, "lengths_Å": {"H145–H146": 1.05, "Si11–H145": 1.63, "Ge12–H146": 2.07, "Ge12–H145": 3.06}, "angles_deg": {"Si11–H145–H146": 73, "Ge12–H146–H145": 157}, "imaginary_wavenumber_per_cm": 958, "stiff_vibrations_per_cm": [1520, 1776], "bonded_neighbours_Å": {"Si11": "H145 1.63, H146 1.67, Si23 2.34, Si27 2.34, Ge12 2.60", "Ge12": "Si24 2.46, Si28 2.46, Si11 2.60", "H145": "Si11 1.63", "H146": "Si11 1.67"}, "loewdin_charges_e": {"Si11": 0.22, "Ge12": -0.18, "H145": 0.06, "H146": 0.15, "mean of all atoms": 0.04}, "gap_eV": {"r²SCAN+rVV10": 0.64, "HSE06-D3(BJ)": 1.02}, "dipole_e_Å": -0.21}, {"state": "the path's end", "is": "a minimum", "energy_eV": 1.59, "lengths_Å": {"H145–H146": 0.75, "Si11–H145": 2.88, "Ge12–H146": 3.71, "Ge12–H145": 4.2}, "stiff_vibrations_per_cm": [4343], "bonded_neighbours_Å": {"Si11": "Si23 2.33, Si27 2.33, Ge12 2.46", "Ge12": "Si11 2.46, Si24 2.47, Si28 2.47", "H145": "H146 0.75", "H146": "H145 0.75"}, "loewdin_charges_e": {"Si11": 0.27, "Ge12": -0.16, "H145": 0.05, "H146": 0.05, "mean of all atoms": 0.04}, "gap_eV": {"r²SCAN+rVV10": 0.61, "HSE06-D3(BJ)": 0.98}, "dipole_e_Å": -0.26}, {"state": "the surface after the step", "is": "a minimum", "bonded_neighbours_Å": {"Si11": "Si27 2.33, Si23 2.33, Ge12 2.45", "Ge12": "Si11 2.45, Si24 2.47, Si28 2.47"}, "loewdin_charges_e": {"Si11": 0.27, "Ge12": -0.16, "mean of all atoms": 0.04}, "gap_eV": {"r²SCAN+rVV10": 0.59, "HSE06-D3(BJ)": 0.97}, "band_edges_from_the_vacuum_eV": {"r²SCAN+rVV10": {"highest_filled": -5.33, "lowest_empty": -4.74}, "HSE06-D3(BJ)": {"highest_filled": -5.49, "lowest_empty": -4.53}}, "dipole_e_Å": -0.3}, {"state": "the leaving gas", "is": "a molecule of H₂", "lengths_Å": {"H145–H146": 0.74}, "stiff_vibrations_per_cm": [4428], "bonded_neighbours_Å": {"H145": "H146 0.74", "H146": "H145 0.74"}, "loewdin_charges_e": {"H145": 0.04, "H146": 0.04, "mean of all atoms": 0.04}, "homo_lumo_gap_eV": {"r²SCAN+rVV10": 10.91, "HSE06-D3(BJ)": 11.49}}]}, "structures": {"about": "Positions in Å of the reacting groups and the atoms that hold them, with the vacuum along +z. The slab is periodic in its plane, so two bonded atoms may be printed a cell apart. The minima and saddles are r²SCAN+rVV10's.", "the path's start": "Si11 7.97 7.69 14.97; Ge12 11.29 7.69 15.43; Si23 7.79 5.68 13.78; Si24 11.43 5.85 13.78; Si27 7.79 9.70 13.78; Si28 11.43 9.53 13.78; H145 7.31 7.69 16.31; H146 9.49 7.68 15.49", "the saddle": "Si11 8.44 7.69 14.68; Ge12 10.94 7.69 15.35; Si23 7.81 5.62 13.77; Si24 11.40 5.84 13.79; Si27 7.81 9.75 13.77; Si28 11.40 9.54 13.79; H145 8.02 7.69 16.25; H146 9.07 7.69 16.22", "the path's end": "Si11 8.65 7.69 14.57; Ge12 10.95 7.69 15.42; Si23 7.78 5.67 13.80; Si24 11.44 5.87 13.81; Si27 7.78 9.70 13.80; Si28 11.44 9.50 13.81; H145 7.05 7.70 16.97; H146 7.74 7.70 17.25"}, "notes_on_the_results": {"doubts": ["As relaxed, the path's start differs from the surface as it was built and described: it has gained 1 Si–H bond and has lost 1 Si–Ge bond.", "The path's start lies 0.83 eV above the surface before the step. No path up to it was converged, so a higher saddle may lie there.", "By the path's start, Si11–Ge12 parted too. The equation doesn't show that, and the energies include it."]}, "run_times": ["relaxations with the learned potential PET-MAD and D3(BJ) (146 atoms): 47 s on 8 vCPUs (Intel Xeon).", "r²SCAN+rVV10 relaxation in our DFT code, with the learned potential PET-MAD choosing the steps, 11 runs (144 to 146 atoms): 46 to 288 s each on 16 vCPUs (AMD EPYC, Intel Xeon).", "r²SCAN+rVV10 single point in our DFT code, with a search for lower electronic states, 19 runs (144 to 146 atoms): 118 to 616 s each on 16 vCPUs (AMD EPYC, Intel Xeon).", "search for the step's paths with the learned potential PET-MAD and D3(BJ), 2 runs (146 atoms): 1,666 to 2,696 s each on 16 vCPUs (AMD EPYC, Intel Xeon).", "r²SCAN+rVV10 search for saddles and their ends in our DFT code, with the learned potential PET-MAD choosing the steps, 2 runs (146 atoms): 2,040 to 2,738 s each on 16 vCPUs (AMD EPYC, Intel Xeon).", "r²SCAN+rVV10 relaxation of a molecule in our DFT code, with the learned potential PET-MAD choosing the steps, 2 runs (2 atoms): 10 to 41 s each on 8 vCPUs (AMD EPYC, Intel Xeon).", "r²SCAN+rVV10 single point of a molecule in our DFT code, with a search for lower electronic states, 2 runs (2 atoms): 18 to 55 s each on 8 vCPUs (AMD EPYC, Intel Xeon).", "rev-vdW-DF2 single point of a molecule in our DFT code, with a search for lower electronic states, 2 runs (2 atoms): 8 to 25 s each on 8 vCPUs (AMD EPYC, Intel Xeon).", "RPBE single point of a molecule in our DFT code, with a search for lower electronic states, 2 runs (2 atoms): 6 to 11 s each on 8 vCPUs (AMD EPYC, Intel Xeon).", "HSE06-D3(BJ) single point of a molecule in our DFT code, with a search for lower electronic states, 2 runs (2 atoms): 8 to 42 s each on 8 vCPUs (AMD EPYC, Intel Xeon).", "rev-vdW-DF2 single point in our DFT code, with a search for lower electronic states, 2 runs (146 atoms): 60 to 188 s each on 16 vCPUs (AMD EPYC, Intel Xeon).", "RPBE single point in our DFT code, with a search for lower electronic states, 2 runs (146 atoms): 47 to 64 s each on 16 vCPUs (AMD EPYC).", "HSE06-D3(BJ) single point in our DFT code, with a search for lower electronic states (146 atoms): 18 s on one H200.", "rev-vdW-DF2 single points on 3 structures in our DFT code, with a search for lower electronic states, 2 runs (146 atoms): 448 to 537 s each on 16 vCPUs (Intel Xeon).", "RPBE single points on 3 structures in our DFT code, with a search for lower electronic states, 2 runs (146 atoms): 336 to 440 s each on 16 vCPUs (Intel Xeon).", "HSE06-D3(BJ) single points on 3 structures in our DFT code, with a search for lower electronic states (146 atoms): 4,090 s on 16 vCPUs (Intel Xeon).", "r²SCAN+rVV10 force constants by finite differences in our DFT code, 8 runs (144 to 146 atoms): 362 to 1,535 s each on 16 vCPUs (AMD EPYC, Intel Xeon).", "r²SCAN+rVV10 force constants by finite differences in our DFT code, 2 runs (2 atoms): 20 to 86 s each on 8 vCPUs (AMD EPYC, Intel Xeon).", "HSE06-D3(BJ) single point in our DFT code, with a search for lower electronic states (146 atoms): 1,109 s on 16 vCPUs (Intel Xeon).", "HSE06-D3(BJ) single points on 3 structures in our DFT code, with a search for lower electronic states (146 atoms): 74 s on one H100."]}